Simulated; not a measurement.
{"formula": "La3Ga4Si4", "space_group": "C2/m", "property": "optical response and colour of a metal", "method": {"name": "r²SCAN", "program": "dft", "known_error": "In our tests on 21 metals, its reflectance near 633 nm missed the measured one by 4 percentage points in the median, but by 19 to 28 in copper, TiN and AuAl₂, and in an earlier test by 38 in VN."}, "notes": ["The spectrum is that of independent particles, without local fields or spin–orbit coupling. The free electrons' damping isn't calculated, but taken as 0.1 eV. The transitions between bands are smeared by 0.1 eV, and their lifetimes, which would smooth peaks and dips, are left out.", "A reflectance is a flat surface's at normal incidence, and the colour is that of its mirror reflection in daylight. They and ε are means over polarisations. The film is free-standing and has that mean ε, and the sunlight is AM1.5G. The sphere is far smaller than the wavelength, and a value for a range is a mean over photon energy. The dip is the lowest clear local minimum from 390 to 750 nm, and its place is only rough.", "r²SCAN misplaces the f levels of La, so the transitions from or to them are unreliable.", "The lowest plasmon is taken as the first energy at which ε₁ rises through zero with an ε₂ under 2, or under 5 if that zero is sharp. The strongest peak of energy loss can lie far higher. Over 8 eV ε₁ often grazes zero, so the plasmon can be many eV wide, and another zero could have counted. Its energy hasn't been tested against measurement."], "values": {"unscreened_plasma_energy_of_free_electrons_eV": 4.27, "least_unscreened_plasma_energy_over_polarisations_eV": 2.57, "polarisation_of_plasmon_and_onset": "in the direction in which the crystal conducts best", "lowest_plasmon_eV": 14.02, "interband_onset_eV": null, "reflectance_percent": {"450 nm": 52, "550 nm": 52, "633 nm": 56, "650 nm": 57}, "permittivity_at_633_nm": {"ε1": -2.1, "ε2": 20}, "dip_in_reflectance": {"wavelength_nm": 480, "reflectance_percent": 52}, "interband_ε2": {"0.5 eV": 77, "0.75 eV": 47, "1 eV": 33, "1.25 eV": 28, "1.5 eV": 25, "2 eV": 19, "3 eV": 17, "5 eV": 8.1}, "plasmonic_quality_−ε1/ε2_at_633_nm": 0.11, "colour_CIELAB": {"L*": 78, "a*": 2, "b*": 1, "C*": 2}, "sunlight_absorbed_by_an_opaque_piece_percent": 39, "daylight_through_a_10_nm_film_percent": 24, "width_of_hyperbolic_range_eV": 0.0, "absorption_of_a_small_sphere_in_water_um2_per_um3": {"400 to 700 nm": 14, "700 to 1350 nm": 4.9}, "mean_interband_ε2_from_800_to_2500_nm": 39}, "structure": {"cell": {"a": 24.427, "b": 4.309, "c": 4.564, "beta": 100.71}, "sites": [["La", "2a", 0, 0, 0], ["La", "4i", 0.3522, 0, 0.8509], ["Ga", "4i", 0.2006, 0, 0.7043], ["Ga", "4i", 0.4492, 0, 0.4323], ["Si", "4i", 0.0992, 0, 0.5901], ["Si", "4i", 0.2492, 0, 0.2525]], "relaxed_in": "r²SCAN", "starting_structure": "a calculated one from the Alexandria database"}, "ground_state": {"method": "r²SCAN", "program": "dft", "energy_above_hull_meV_per_atom": 116, "magnetic_order": "none"}, "notes_on_the_results": {"notes": ["The free electrons' plasma energy is 4.27 eV (4.9 along c, 4.9 along b and 2.6 perpendicular to the bc plane). The plasmon is given for light polarised in the direction in which the crystal conducts best. That polarisation's ε₁ first rises through zero at 2.52 eV, but with an ε₂ of 14 that is too damped to count as a plasmon. The lowest zero that is sharp, or has little loss, is the plasmon at 14.02 eV.", "For light polarised in the direction in which the crystal conducts best, the ε₂ of the transitions between bands is already over 1 at 0.3 eV, the lowest energy that is looked at, so no onset is given. A clear window, in which it stays under 1 just above the plasmon, is looked for only where the plasmon lies under 5 eV.", "At 633 nm, by axis, ε is −4.9 + 17i along c, −2.6 + 19i along b and 1.3 + 23i perpendicular to the bc plane. Depending on the polarisation, the reflectance runs from 55 to 57%, a contrast of 2 points.", "The absorption of a small sphere of it in water has no strong, clear peak between 0.5 and 5 eV, but rises to 65 μm² per μm³ by 5 eV. The sphere's plasmon needs ε₁ near −3.5 and a small ε₂.", "From 0.95 eV to 3.32 eV, ε₁ is negative for one polarisation and positive for another, and that is the widest of several such stretches. But to count as hyperbolic it has to be larger in size than ε₂ in both, and no such range is 0.05 eV wide. Within that stretch it comes nearest at 1.20 eV, where ε is −18 + 29i along b and 9.0 + 30i perpendicular to the bc plane.", "The remaining notes are on the crystal's structure and ground state.", "The crystal's relaxation began in space group P-1 with 11 atoms in the primitive cell, and ended within 0.03 Å of the higher symmetry of space group C2/m."]}, "run_times": {"this_property": ["r²SCAN single point with independent-particle optics (11 atoms, 294 k-points, 147-point k-mesh for the optics, 156 bands, k·p interpolation between the k-points): 2.0 min on 16 vCPUs (Intel Xeon)."]}}